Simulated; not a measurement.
{"step": "H2* + Br* → HBr* + H*", "covered_by": "Br*, 7 in the cell, or 6.2 a nm²", "face": "Mo(110)", "about": "Part of a network of reactions for the thermal atomic layer deposition of Mo on itself. The slab was cut from the crystal at rev-vdW-DF2's lattice (a = 3.149 Å), and is 6.7 Å thick, with its lowest 50% of atoms held. In rev-vdW-DF2's tests of this slab with Cl, CO and an adatom, a finer k-mesh than the energies' moved an energy of adsorption by up to 0.03 eV (1.5%), a wider cell (where the site was the same) by 0.02 eV (0.8%), and more held layers by 0.02 eV (0.9%), where the percentages are of those energies' mean size. ", "method": "Plane-wave PAW DFT in our DFT code. rev-vdW-DF2 made the structures and vibrations, from starts that learned potentials proposed, and r²SCAN+rVV10, optB88-vdW and RPBE are single points on those structures. optB88-vdW is close kin to rev-vdW-DF2, so their agreement shows little. RPBE has no dispersion, so it binds large fragments too weakly, to the slab and to each other. A star marks what is adsorbed. Energies are electronic, with no zero-point energy unless they say so. PET-MAD ran with D3 dispersion. The slab is Mo64, with its lowest 32 atoms held, in a cell of 1.12 nm² by 25 Å, with a dipole correction. Its k-mesh is 2×2 shifted for structures and 3×3 for energies, which are extrapolated from a Gaussian smearing of 0.2 eV. Each energy had a search for lower electronic states. rev-vdW-DF2's also tested for a magnet, and the other methods have spin only where it found one. In a bond or a structure the slab's atoms are marked (s) and the layer's (l), and z is from the slab's highest atom under the layer alone. Atoms count as bonded within 1.22 times the sum of their covalent radii plus 0.1 Å, and hollows of different stacking aren't told apart. Wavenumbers are with the slab held still, so by the reduced mass the stretch of a bond to one of its atoms is too low, by up to about half where that atom is much the lighter. The layer is held still too, so the stretch of a heavy atom's bond to one of its light atoms can be several times too low. The layer's copies are spectators, and whatever the equation names is added to them. Every structure has that same count, which stay whole on the slab but are arranged anew, and its energy is taken against the layer alone, as its own search arranged it, which needn't be the lowest way. What is added can squeeze the spectators into the rest of a small cell, which can cost more than on a wide face at this coverage. Only a metal atom that is added, bare or in a complex, may bond to spectators, and not if one of its ligands is their like. Any other bond to one counts as another species, and so as another step. Whether such a layer would form, or last at a process's temperature, isn't tested here. Each reactant and product is at its lowest found, in a cell of its own with the whole layer. But H2* was sought by landing the free molecule, so a lower form may lie behind a barrier. A path may pass through such a form, and the values still count from the given one.", "the_layer_alone_in_rev-vdW-DF2": {"copies_by_their_bonds": {"Br to 3 Mo": 6, "Br to 4 Mo": 1}}, "search": "The learned potential PET-MAD began 36 scans and 80 guesses with the bonds half made, and refined the lowest.", "known_errors": ["Against 15 barriers of small molecules on Ru, Rh, Ir and NiAl, derived from measurements (three are those of functionals that match molecular beams, one of them RPBE), the mean absolute error was 0.41 eV (46% of the mean size) in rev-vdW-DF2, 0.50 (55%) in r²SCAN+rVV10, 0.35 (39%) in optB88-vdW and 0.16 (18%) in RPBE. On average rev-vdW-DF2 put the 7 from the gas 0.56 eV (77%) too low, the 5 splittings on the surface 0.29 eV (31%) too low and the 3 recombinations 0.28 eV (22%) too high. In rev-vdW-DF2, 29 differences between them of over 0.2 eV (0.87 on average) were 58% off, and 86% had the right sign. So rev-vdW-DF2 missed our pass mark (0.2 eV and 25%, with differences under 50% off and 85% right in sign). RPBE met it. Trends between faces are barely tested. No measured case had a halogen, a precursor or a large ligand, or was on Mo or a silicide.", "That check is of clean faces. Among spectators only two values were checked, water's binding among O on Ru and CO's barrier to burning among O on Rh (with 0.44 of a layer, against the measured 0.5), and the mean absolute error was 0.18 eV (20% of the mean size) in rev-vdW-DF2, 0.33 (37%) in r²SCAN+rVV10, 0.18 (21%) in optB88-vdW and 0.27 (30%) in RPBE. These are too few for a pass.", "A lower arrangement may exist. A fragment that is no step's reactant has seldom had such a start.", "Of 161 random states and tops on covered faces, a search twice as long from another seed found one lower by over 0.1 eV for 29 (18%), by 1.12 eV at most, and only a higher one for 25. It found one for 1 of the 2 that had none.", "In 14 random cases with no spin in the narrower cells, VASP's r²SCAN+rVV10 gave the saddles' heights over their two ends within 0.008 eV of this program's on average (1.0% of their mean size), and 0.04 eV at worst."], "outcome": "Its barrier is unknown, which doesn't show that the step is slow. At the top that was found, a spectator had reacted or been pushed off, or an atom of the slab had left its site. That may mean that the layer leaves it no room or reacts with it, or only that the search failed.", "reaction_energy_eV": {"covered": {"rev-vdW-DF2": 1.27, "r²SCAN+rVV10": 1.32, "optB88-vdW": 1.29, "RPBE": 1.19, "range": "0.13 eV, 10% of their mean size (0.05 eV without RPBE)", "signs": "agree"}, "clean": {"rev-vdW-DF2": 1.55, "r²SCAN+rVV10": 1.65, "optB88-vdW": 1.57, "RPBE": 1.53}}, "doubts": ["Some of these results are doubtful; see the notes after them."], "notes_on_the_results": {"doubts": ["On PET-MAD 17 of 40 starts of H2* on the clean face broke up, so it may split as it lands. Its state is only the lowest that stayed whole."]}, "run_times": ["a search for a fragment's layers with the learned potential PET-MAD (78 atoms): 1,186 s on 16 vCPUs (AMD EPYC).", "anneals by molecular dynamics, and relaxations with a learned potential, and not DFT (71 atoms): 87 s on one shared H100.", "relaxations with a learned potential, and not DFT (71 atoms): 1 s on one shared H100.", "rev-vdW-DF2 relaxation of a slab in our DFT code, 4 runs (71 atoms): 37 to 54 s each on 16 vCPUs (AMD EPYC).", "rev-vdW-DF2 single point on a slab in our DFT code, with a search for lower electronic states, 4 runs (71 to 74 atoms): 24 to 414 s each on 16 vCPUs (AMD EPYC).", "a search for a fragment's poses with the learned potential PET-MAD (66 atoms): 113 s on 16 vCPUs (AMD EPYC).", "a search for a step's saddles with the learned potential PET-MAD, 2 runs (67 to 74 atoms): 347 to 2,751 s each on 16 vCPUs (AMD EPYC, Intel Xeon).", "a search for a fragment's poses among spectators with the learned potential PET-MAD (73 atoms): 394 s on 16 vCPUs (AMD EPYC).", "rev-vdW-DF2 search for a saddle and its ends in our DFT code, with the learned potential PET-MAD choosing the steps (74 atoms): 2,132 s on 16 vCPUs (Intel Xeon).", "r²SCAN+rVV10 single point on a slab in our DFT code, with a search for lower electronic states, 2 runs (71 to 74 atoms): 136 to 326 s each on 16 vCPUs (AMD EPYC).", "optB88-vdW single point on a slab in our DFT code, with a search for lower electronic states, 2 runs (71 to 74 atoms): 51 to 64 s each on 16 vCPUs (AMD EPYC).", "RPBE single point on a slab in our DFT code, with a search for lower electronic states, 2 runs (71 to 74 atoms): 45 to 62 s each on 16 vCPUs (AMD EPYC, Intel Xeon).", "rev-vdW-DF2 force constants of an adsorbate by finite differences in our DFT code (74 atoms): 291 s on 16 vCPUs (AMD EPYC)."]}